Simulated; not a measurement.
{"formula": "Sc2Ni3Cu", "space_group": "P6_3/mmc", "property": "relaxed structure and formation energy", "method": {"name": "r²SCAN", "program": "dft", "known_error": "On alloys and other crystals with few anions or none in our tests, it missed measured formation enthalpies by 0.05 eV per atom and volumes by 1.5% on average. Its competing phases and elements may have used any of our builds. Put on one zero, their energies agreed within 0.13 meV per atom in nine of ten, but about one magnetic run in fifty ended in another state."}, "notes": ["A learned potential took the relaxation's first steps, and DFT finished it. No distortion of lower symmetry was looked for, except any that an order of spins or orbitals brings, so the crystal may be unstable against one.", "The hull is built from a list of measured and predicted phases of these elements, in the same method. Most of those were relaxed by a learned potential and then loosely by DFT, which in a few left the potential's cell as it was.", "In our tests the cohesive energies of 22 transition metals missed by 0.4 eV per atom on average, and a compound carries its elements' errors in proportion.", "The states at the Fermi level are averaged over about 0.1 eV.", "The formation energy is relative to hcp Sc (ferromagnetic in r²SCAN, unlike the real metal; the moments lower that metal by about 40 meV per Sc atom), ferromagnetic fcc Ni and fcc Cu.", "Our list of phases has no other structure of this formula, so none was compared."], "structure": {"cell": {"a": 4.931, "c": 7.807}, "sites": [["Sc", "4f", "1/3", "2/3", 0.0611], ["Ni", "6h", 0.8315, 0.663, 0.25], ["Cu", "2a", 0, 0, 0]], "relaxed_in": "r²SCAN", "before_relaxation": {"source": "a calculated one from the Alexandria database", "space_group": "P6_3/mmc", "cell": {"a": 4.974, "c": 7.891}, "sites": [["Sc", "4f", "1/3", "2/3", 0.0612], ["Ni", "6h", 0.831, 0.662, 0.25], ["Cu", "2a", 0, 0, 0]]}}, "values": {"formation_energy_eV_per_atom": -0.428, "energy_above_hull_meV_per_atom": 0, "cohesive_energy_eV_per_atom": 4.75, "band_gap_eV": 0.0, "states_at_fermi_level_per_eV_per_atom": 0.51, "unenhanced_sommerfeld_coefficient_mJ_per_K2_per_mol_of_atoms": 1.2, "density_g_per_cm3": 6.66, "volume_Å3_per_atom": 13.7, "magnetic_order": "none", "dimensions_of_bonding": 3, "is_polar": false, "nearest_neighbours_Å": {"Ni–Cu": 2.43, "Sc–Ni": 2.81}, "neighbours": {"Sc": "9 Ni (3 at 2.81 and 6 at 2.87 Å), 3 Cu at 2.89 Å and 4 Sc (1 at 2.95 and 3 at 3.00 Å)", "Ni": "2 Cu at 2.43 Å, 4 Ni (2 at 2.44 and 2 at 2.49 Å) and 6 Sc (2 at 2.81 and 4 at 2.87 Å) [icosahedron]", "Cu": "6 Ni at 2.43 Å and 6 Sc at 2.89 Å [icosahedron]"}, "shortest_distances_of_other_pairs_Å": {"Cu–Cu": 3.9}, "lowest_mixture_of_other_formulas": [{"formula": "ScNi2", "space_group": "Fd-3m", "share_of_atoms": 0.6, "formation_energy_eV_per_atom": -0.488, "structure_is_from": "the Materials Project"}, {"formula": "Sc2Ni2Cu", "space_group": "Immm", "share_of_atoms": 0.25, "formation_energy_eV_per_atom": -0.406, "structure_is_from": "Alexandria"}, {"formula": "Sc2Cu7", "space_group": "C2/m", "share_of_atoms": 0.15, "formation_energy_eV_per_atom": -0.219, "structure_is_from": "our own calculations"}], "energy_above_that_mixture_meV_per_atom": -1}, "notes_on_the_results": {"notes": ["The relaxed crystal is itself among the listed phases, one from Alexandria.", "No lower state came from starting with parallel spins."]}, "run_times": {"relaxation_and_ground_state": ["The learned potential PET-OMat, first guess at the structure, which DFT may not use (12 atoms): 8 s on 4 vCPUs (Intel Xeon).", "r²SCAN single point, 5 runs (12 atoms): from 11 s (245 k-points, light settings) to 28 s (700 k-points) on 4 vCPUs (AMD EPYC), summing to 81 s.", "r²SCAN relaxation (12 atoms, 320 k-points, 5 steps): 10 s on 16 vCPUs (AMD EPYC).", "r²SCAN single point with band energies (12 atoms, 320 k-points, bands at 129 k-points): 7 s on 16 vCPUs (AMD EPYC).", "Together these used 10 vCPU-minutes."]}}